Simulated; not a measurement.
{"property": "binding energies and charge levels of a defect pair", "host": "silicon", "formula": "Si", "space_group": "Fd-3m", "defect": "Al on a site of Si next to Al on a site of Si", "symbol": "Al_Si–Al_Si", "method": "The defects' values and the gaps are calculated by DFT, and not measured. The main ones are the hybrid HSE06's, with r²SCAN's beside them where those were obtained. The program is the DFT code, a plane-wave PAW code, at 420 eV, with one mean-value k-point in each supercell. In every functional the cell is held at r²SCAN's lattice, and the host's sites and the distances between them are r²SCAN's. At each charge r²SCAN relaxed many starts in the small cell (sites, bonds made or broken, spins and random moves), and the best of those in the main cell. HSE06 then relaxed the best few at the charges that might be stable, with further starts where a carrier might settle on one atom. In the main cell the lowest states' energies add r²SCAN's change from that k-point to a 2×2×2 mesh. Charged cells have Kumagai and Oba's correction (Phys. Rev. B 89, 195205), by our own code, with the static permittivity. Band edges are the perfect crystal's in the same functional, a hybrid's from a coarse mesh plus r²SCAN's change to a fine one, and they aren't shifted to the measured gap. As a check of the size, r²SCAN's lowest structures were relaxed again in the large cell. There is no spin–orbit coupling, dispersion term or vibrational energy. Each run's spin is collinear and fixed. Open shells with no net spin were tried only on dangling bonds in a covalent crystal, or where some moments had turned over by themselves. Holes on separate anions were mostly tried only with parallel spins, so their net spin is undecided.", "known_error": "Against 60 measured levels of pairs, most of them in Si and none a deep one in an oxide, this method's HSE06 missed by 0.09 eV on average and by at most 0.42, so close levels or spins may be in the wrong order, and 14 of the 60 came out metastable or at or beyond a band's edge. Against 18 measured binding energies HSE06 missed by 0.21 eV on average and by at most 0.74, nearly always binding too strongly. Other functionals' values weren't checked against measurements. Levels in wide-gap oxides and nitrides are probably less sure, since they move with the share of exact exchange. The large cell moved about 95% of r²SCAN's levels and bindings by 0.09 eV or less, though it tends to move a layered host's further. Searching 61 defects again, with three times the random moves, found a lower state in HSE06 for 5 of them, by 0.2 to 0.5 eV, and at 7 of 183 stable charges.", "definitions": "The two parts are nearest neighbours of their kinds of site, and an interstitial lies beside its partner or on an atom beside it. A binding energy is the separate parts' energy less the pair's, so it's positive where they attract. At a fixed charge the parts share it in the cheapest way that their counted states allow, which may leave a hole (h⁺) or an electron (e⁻) to the crystal. At a given Fermi level each has its own stable charge, and electrons come and go at that level. A neutral defect is the lowest of its neutral state and its charged ones with their carriers given to the crystal, at the band's edge or self-trapped. Each charge has the lowest sites, shape and spin that were found for it, so a level may join states on unlike sites. Levels are thermodynamic. Stable charges, structures and unlabelled values are HSE06's. A level at or just beyond an edge is of a localised state, and may lie inside the real gap, above all where HSE06's is too narrow. Another functional's values are for the same charges, from its own valence band, and may lie outside its own gap. They're left out where no such state was obtained in it, or its lowest isn't counted. A state isn't counted if a carrier has over 30% of its weight spread on the far half of the atoms, so shallow, hydrogen-like levels are missing, and such a donor or acceptor shows as charged across the gap. Nor is one in which the host breaks down at an extreme charge, by joining its anions with more holes than the parts bring or by further atoms leaving their sites, though most that have a milder charge's shape do count, as do most pairs with v_O at +2. Such states weren't searched in full. A state's energy is its cell's less the perfect cell's, with its electrons exchanged at the valence band's top and no reservoir for its atoms. Its nearest atoms are in Å from its middle. An atom's moment is the spin in its share of the cell, which can be a neighbour's dangling bond's. A small v is a vacancy.", "notes_with_values_in_HSE06_unless_they_name_another_method": [], "band_gap_eV": {"HSE06": 1.14, "r2SCAN": 0.77}, "binding_energies": {"at_fixed_charge": [{"reaction": "Al_Si(-1) + Al_Si(-1) + 2 h⁺ → Al_Si–Al_Si(0)", "binding_eV": {"HSE06": 0.67}}, {"reaction": "Al_Si(-1) + Al_Si(-1) + h⁺ → Al_Si–Al_Si(-1)", "binding_eV": {"HSE06": 0.21}}, {"reaction": "Al_Si(-1) + Al_Si(-1) → Al_Si–Al_Si(-2)", "binding_eV": {"HSE06": -0.83, "r2SCAN": -0.83, "r2SCAN_in_the_large_cell": -0.82}}], "by_fermi_level_in_HSE06": [{"fermi_level": "the valence band's top", "reaction": "Al_Si(-1) + Al_Si(-1) → Al_Si–Al_Si(0) + 2 e⁻", "binding_eV": {"HSE06": 0.67}}, {"fermi_level": "mid-gap", "reaction": "Al_Si(-1) + Al_Si(-1) → Al_Si–Al_Si(-1) + e⁻", "binding_eV": {"HSE06": -0.37}}, {"fermi_level": "the conduction band's bottom", "reaction": "Al_Si(-1) + Al_Si(-1) → Al_Si–Al_Si(-2)", "binding_eV": {"HSE06": -0.83}}], "between_neutral_defects_in_HSE06": {"binding_eV": {"HSE06": 0.67}, "with_their_carriers_in_the_crystal": ["Al_Si(-1)"]}, "further_apart_in_r2SCAN": {"charge": -2, "about": "Some pairings beyond nearest neighbours, on the nearest pair's kinds of site, each relaxed once at its spin, with no search. A negative energy means that it's bound more strongly.", "pairings": [{"sites_apart_Å": 3.85, "energy_above_the_nearest_pair_eV": {"r2SCAN": -0.52}}, {"sites_apart_Å": 4.52, "energy_above_the_nearest_pair_eV": {"r2SCAN": -0.6}}, {"sites_apart_Å": 5.45, "energy_above_the_nearest_pair_eV": {"r2SCAN": -0.62}}]}}, "stable_charges_in_HSE06": [0, -1, -2], "charge_transition_levels": [{"transition": "(0/-1)", "above_valence_band_eV": {"HSE06": 0.46, "r2SCAN": 0.24, "r2SCAN_in_the_large_cell": 0.27}, "below_conduction_band_in_HSE06_eV": 0.68}, {"transition": "(-1/-2)", "above_valence_band_eV": {"HSE06": 1.04, "r2SCAN": 0.83, "r2SCAN_in_the_large_cell": 0.83}, "below_conduction_band_in_HSE06_eV": 0.1}], "parts_alone": {"Al_Si": {"stable_charges_in_HSE06": [-1], "charge_transition_levels": []}}, "states": [{"method": "HSE06, with r²SCAN's change to the finer mesh in its energy", "charge": 0, "stable_for_fermi_levels_eV": [0.0, 0.46], "net_spin_μB": 0, "structure": "One Al lies 0.31 Å from a 4-fold site of Si, with 3 Si at 2.39 to 2.40 Å and 1 Al at 2.98 Å. One Al lies 0.31 Å from a 4-fold site of Si, with 3 Si at 2.39 to 2.40 Å and 1 Al at 2.98 Å. Those two atoms are 2.98 Å apart.", "energy_eV": {"HSE06": 198.96}, "of_which_Kumagai_Oba_correction_eV": 0, "nearest_atoms": ["Al -0.87 0.85 0.86", "Al 0.87 -0.85 -0.86", "Si -2.08 -0.81 2.08", "Si 2.08 0.80 -2.08", "Si -2.07 2.07 -0.81", "Si 2.07 -2.07 0.81", "Si -0.81 -2.07 -2.07", "Si 0.81 2.07 2.07"]}, {"method": "HSE06, with r²SCAN's change to the finer mesh in its energy", "charge": -1, "stable_for_fermi_levels_eV": [0.46, 1.04], "net_spin_μB": 1, "structure": "One Al lies on a 4-fold site of Si, with 3 Si at 2.40 to 2.41 Å and 1 Al at 2.64 Å. One Al lies on a 4-fold site of Si, with 3 Si at 2.40 to 2.41 Å and 1 Al at 2.64 Å. Those two atoms are 2.64 Å apart. Its largest moments, in μB, are 0.28 on Al and 0.28 on Al.", "energy_eV": {"HSE06": 199.423}, "of_which_Kumagai_Oba_correction_eV": 0.112, "nearest_atoms": ["Al -0.76 0.76 0.76", "Al 0.76 -0.76 -0.76", "Si 2.08 0.76 -2.08", "Si -2.08 -0.76 2.08", "Si 2.08 -2.08 0.76", "Si 0.76 2.08 2.08", "Si -2.08 2.08 -0.76", "Si -0.76 -2.08 -2.08"]}, {"method": "HSE06, with r²SCAN's change to the finer mesh in its energy", "charge": -2, "stable_for_fermi_levels_eV": [1.04, 1.14], "net_spin_μB": 0, "structure": "One Al lies on a 4-fold site of Si, with 3 Si at 2.40 to 2.41 Å and 1 Al at 2.46 Å. One Al lies on a 4-fold site of Si, with 3 Si at 2.40 to 2.41 Å and 1 Al at 2.46 Å. Those two atoms are 2.46 Å apart.", "energy_eV": {"HSE06": 200.462}, "of_which_Kumagai_Oba_correction_eV": 0.428, "nearest_atoms": ["Al -0.71 0.72 0.71", "Al 0.71 -0.72 -0.71", "Si -0.70 -2.09 -2.09", "Si 0.70 2.09 2.09", "Si 2.09 -2.09 0.70", "Si -2.09 2.09 -0.70", "Si 2.08 0.70 -2.08", "Si -2.08 -0.70 2.08"]}], "search": {"charges_tried": [-4, -3, -2, -1, 0, 1, 2], "r2SCAN_relaxations_in_the_small_cell": 200, "r2SCAN_relaxations_in_the_main_cell": 20, "HSE06_relaxations": 7}, "host_crystal": {"lattice": "relaxed in r²SCAN", "primitive_cell_Å": ["0.0000 2.7221 -2.7221", "-2.7221 -2.7221 0.0000", "0.0000 2.7221 2.7221"], "atoms_Å": ["Si -2.0415 0.6805 -2.0416", "Si -0.6805 2.0416 2.0416"], "static_permittivity_in_r2SCAN_xx_yy_zz": [11.7, 11.7, 11.7], "supercells": {"small": {"atoms": 64, "nearest_image_Å": 10.9}, "main": {"atoms": 216, "nearest_image_Å": 16.3, "matrix": [[-3, -6, -3], [-3, 0, 3], [-3, 0, -3]], "k_point": [0.23, -0.23, -0.25]}, "large": {"atoms": 512, "nearest_image_Å": 21.8}}}, "run_times": ["search of many r²SCAN relaxations, four at a time, in the small cell, 9 runs (64 atoms): 233 to 766 s each on 16 vCPUs (AMD EPYC).", "r²SCAN relaxation, in the main cell, 24 runs: 70 to 274 s each on 8 vCPUs (AMD EPYC, Intel Xeon).", "HSE06 band edges, in the primitive cell (2 atoms): 7 s on 32 vCPUs (AMD EPYC).", "r²SCAN band edges, in the primitive cell, 2 runs (2 atoms): 6 to 14 s each on 32 vCPUs (AMD EPYC).", "HSE06 relaxation, in the main cell, 8 runs: 7 to 15 s each on one H100.", "r²SCAN single point, in the main cell on 2×2×2 k-points, 10 runs: 79 to 291 s each on 16 vCPUs (AMD EPYC).", "r²SCAN single point, in the main cell, 3 runs: 54 to 118 s each on 8 vCPUs (AMD EPYC).", "r²SCAN relaxation, in the large cell: 113 s on 32 vCPUs (AMD EPYC).", "r²SCAN relaxation, in the large cell, 3 runs: 8 to 18 s each on one H100."]}